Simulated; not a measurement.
{"formula": "LuAgS2", "space_group": "I4_1/amd", "property": "electric field gradients and quadrupole couplings", "method": {"name": "r²SCAN", "program": "dft", "known_error": "In our tests on 74 crystals, 83 quadrupole couplings of various elements lay typically 10% from the measured ones, and within 25% four times in five, though small ones can be far off."}, "notes": ["The gradients are for atoms at rest. Vzz is the tensor's principal value of largest size. A coupling is the size of eQVzz/h, for the isotope's tabulated quadrupole moment Q (Stone, IAEA, INDC(NDS)-0833, 2021).", "Spin–orbit coupling is left out, which can move the gradients at and beside Lu. In our tests it moved some heavy elements' by next to nothing, and Bi's in Bi₂Se₃ by over half.", "The remaining notes are on the crystal's structure and ground state.", "r²SCAN puts Cu's and Ag's filled d levels too high, so such a compound's gap is typically 0.6 to 1.1 eV too narrow, and can close."], "structure": {"origin_choice": 2, "cell": {"a": 5.347, "c": 11.778}, "sites": [["Ag", "4a", 0, 0.75, 0.125], ["Lu", "4b", 0, 0.25, 0.375], ["S", "8e", 0, 0.25, 0.1479]], "relaxed_in": "r²SCAN", "starting_structure": "a calculated one from the Materials Project"}, "values": {"sites": {"Ag": {"Vzz_1e21_V_per_m2": 9.69, "asymmetry": 0.0}, "Lu": {"Vzz_1e21_V_per_m2": -7.24, "asymmetry": 0.0, "isotope": "175Lu", "quadrupole_coupling_size_MHz": 611, "highest_NQR_line_MHz": 131}, "S": {"Vzz_1e21_V_per_m2": 3.93, "asymmetry": 0.15, "Vzz_axis": "at right angles to c (towards a neighbouring Ag)", "isotope": "33S", "quadrupole_coupling_size_MHz": 6.59, "highest_NQR_line_MHz": 3.31}}}, "ground_state": {"method": "r²SCAN", "program": "dft", "energy_above_hull_meV_per_atom": 25, "magnetic_order": "none"}, "notes_on_the_results": {"notes": ["By Löwdin's projections, S's p orbital along the axis of Vzz holds 1.61 electrons, and the two across it 1.63 each on average. These counts move charge from anions to cations, so they compare only between sites with like neighbours, and to about 0.03 electron. In our tests an imbalance of under 0.2 electron followed the gradient poorly.", "The remaining notes are on the crystal's structure and ground state.", "The crystal lies 25 meV per atom above another structure of this formula, one built by analogy in space group Pnma."]}, "run_times": {"this_property": ["r²SCAN single point with electric field gradients (8 atoms, 245 k-points): 20 s on 4 vCPUs (Intel Xeon).", "r²SCAN single point (8 atoms, 245 k-points): 16 s on 4 vCPUs (Intel Xeon).", "Together these used 2.4 vCPU-minutes."]}}